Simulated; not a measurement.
{"formula": "Bi3InS6", "space_group": "Cmc2_1", "property": "infrared spectrum", "method": {"name": "r²SCAN+rVV10, from the harmonic vibrations at Γ and the Born charges, with the response to a field in r²SCAN", "program": "dft", "known_error": "In our tests of r²SCAN on 200 measured infrared and Raman lines of 41 crystals, half of the frequencies were within 1.6% and nine in ten within 7%, soft ones worst, but no intensity was compared with a measurement."}, "notes": ["By symmetry, the optical modes are 13A2, seen in Raman spectra alone; and 16A1 + 12B1 + 16B2, seen in both Raman and infrared spectra.", "Only a few kinds of bond are examined in naming a mode's motion, so it may also stretch others.", "The lines are at their harmonic, transverse frequencies. Stability away from Γ wasn't calculated. Intensities are areas, averaged over directions and for a mole of the formula as it's written. A relative one has the largest as 100, and is null where symmetry forbids the line. Brackets give the direction of the field that is absorbed. Only the main shares of the kinetic energy are given.", "r²SCAN can greatly overstate the polar distortion of a salt of Pb or Bi, and the frequencies and the static permittivity may then be well off.", "The values leave out spin–orbit coupling.", "The remaining notes are on the crystal's structure and ground state.", "Without spin–orbit coupling, the gap in r²SCAN+rVV10 of a compound of Pb, Bi or Po can be far wider than the real one, as it is in PbTe and Bi₂Te₃.", "With spin–orbit coupling a gap in r²SCAN+rVV10 is usually too narrow, so it needn't be nearer the real one than the gap without."], "caution": "Some of these results are doubtful; see the notes after them.", "values": {"infrared_active_lines": 44, "strongest_line_cm-1": 166, "its_intensity_km_per_mol": 1127, "total_intensity_km_per_mol": 8396, "highest_polar_longitudinal_frequency_cm-1": 348, "lines": [{"frequency_cm-1": 22, "symmetry": "A2", "relative_intensity": null, "raman_active": true, "kinetic_energy": "Bi 95%"}, {"frequency_cm-1": 25, "symmetry": "B1 (∥ a)", "relative_intensity": 8, "raman_active": true, "kinetic_energy": "Bi 93%"}, {"frequency_cm-1": 28, "symmetry": "B2 (∥ b)", "relative_intensity": 15, "raman_active": true, "kinetic_energy": "Bi 90%"}, {"frequency_cm-1": 33, "symmetry": "A2", "relative_intensity": null, "raman_active": true, "kinetic_energy": "Bi 97%"}, {"frequency_cm-1": 35, "symmetry": "A1 (∥ c)", "relative_intensity": 9, "raman_active": true, "kinetic_energy": "Bi 92%"}, {"frequency_cm-1": 41, "symmetry": "A1 (∥ c)", "relative_intensity": 2, "raman_active": true, "kinetic_energy": "Bi 93%"}, {"frequency_cm-1": 53, "symmetry": "B2 (∥ b)", "relative_intensity": 6, "raman_active": true, "kinetic_energy": "Bi 74%, In 20%"}, {"frequency_cm-1": 53, "symmetry": "A2", "relative_intensity": null, "raman_active": true, "kinetic_energy": "In 48%, Bi 41%"}, {"frequency_cm-1": 54, "symmetry": "B1 (∥ a)", "relative_intensity": 27, "raman_active": true, "kinetic_energy": "Bi 47%, In 37%, S 16%"}, {"frequency_cm-1": 60, "symmetry": "A1 (∥ c)", "relative_intensity": 0, "raman_active": true, "kinetic_energy": "In 50%, Bi 35%, S 15%"}, {"frequency_cm-1": 60, "symmetry": "B1 (∥ a)", "relative_intensity": 59, "raman_active": true, "kinetic_energy": "Bi 73%, S 23%"}, {"frequency_cm-1": 68, "symmetry": "A2", "relative_intensity": null, "raman_active": true, "kinetic_energy": "Bi 96%"}, {"frequency_cm-1": 75, "symmetry": "B2 (∥ b)", "relative_intensity": 15, "raman_active": true, "kinetic_energy": "Bi 55%, In 27%, S 18%"}, {"frequency_cm-1": 78, "symmetry": "B2 (∥ b)", "relative_intensity": 3, "raman_active": true, "kinetic_energy": "In 50%, Bi 34%, S 16%"}, {"frequency_cm-1": 82, "symmetry": "B2 (∥ b)", "relative_intensity": 1, "raman_active": true, "kinetic_energy": "Bi 86%"}, {"frequency_cm-1": 84, "symmetry": "A2", "relative_intensity": null, "raman_active": true, "kinetic_energy": "Bi 59%, In 24%, S 17%"}, {"frequency_cm-1": 87, "symmetry": "A1 (∥ c)", "relative_intensity": 25, "raman_active": true, "kinetic_energy": "Bi 37%, In 35%, S 28%", "motion": "shifts InS₄ groups"}, {"frequency_cm-1": 100, "symmetry": "B1 (∥ a)", "relative_intensity": 47, "raman_active": true, "kinetic_energy": "S 58%, Bi 24%, In 18%"}, {"frequency_cm-1": 104, "symmetry": "A1 (∥ c)", "relative_intensity": 0, "raman_active": true, "kinetic_energy": "Bi 68%, In 19%"}, {"frequency_cm-1": 114, "symmetry": "B1 (∥ a)", "relative_intensity": 78, "raman_active": true, "kinetic_energy": "S 90%", "motion": "stretches Bi–S"}, {"frequency_cm-1": 116, "symmetry": "B1 (∥ a)", "relative_intensity": 0, "raman_active": true, "kinetic_energy": "Bi 79%"}, {"frequency_cm-1": 121, "symmetry": "A1 (∥ c)", "relative_intensity": 0, "raman_active": true, "kinetic_energy": "Bi 83%"}, {"frequency_cm-1": 126, "symmetry": "B2 (∥ b)", "relative_intensity": 47, "raman_active": true, "kinetic_energy": "Bi 51%, S 32%, In 17%"}, {"frequency_cm-1": 130, "symmetry": "A1 (∥ c)", "relative_intensity": 30, "raman_active": true, "kinetic_energy": "S 89%", "motion": "stretches Bi–S"}, {"frequency_cm-1": 141, "symmetry": "A1 (∥ c)", "relative_intensity": 26, "raman_active": true, "kinetic_energy": "S 83%", "motion": "stretches Bi–S"}, {"frequency_cm-1": 146, "symmetry": "B2 (∥ b)", "relative_intensity": 89, "raman_active": true, "kinetic_energy": "S 57%, Bi 29%", "motion": "stretches Bi–S"}, {"frequency_cm-1": 147, "symmetry": "A2", "relative_intensity": null, "raman_active": true, "kinetic_energy": "S 96%", "motion": "turns InS₄ groups"}, {"frequency_cm-1": 152, "symmetry": "A2", "relative_intensity": null, "raman_active": true, "kinetic_energy": "S 97%", "motion": "stretches Bi–S"}, {"frequency_cm-1": 154, "symmetry": "B2 (∥ b)", "relative_intensity": 9, "raman_active": true, "kinetic_energy": "S 90%", "motion": "stretches Bi–S"}, {"frequency_cm-1": 159, "symmetry": "B1 (∥ a)", "relative_intensity": 26, "raman_active": true, "kinetic_energy": "S 94%", "motion": "stretches Bi–S"}, {"frequency_cm-1": 162, "symmetry": "A2", "relative_intensity": null, "raman_active": true, "kinetic_energy": "S 96%", "motion": "stretches Bi–S"}, {"frequency_cm-1": 166, "symmetry": "A1 (∥ c)", "relative_intensity": 100, "raman_active": true, "kinetic_energy": "S 89%", "motion": "stretches Bi–S"}, {"frequency_cm-1": 166, "symmetry": "A2", "relative_intensity": null, "raman_active": true, "kinetic_energy": "S 96%", "motion": "stretches Bi–S"}, {"frequency_cm-1": 169, "symmetry": "B2 (∥ b)", "relative_intensity": 7, "raman_active": true, "kinetic_energy": "S 95%", "motion": "stretches Bi–S"}, {"frequency_cm-1": 183, "symmetry": "B2 (∥ b)", "relative_intensity": 8, "raman_active": true, "kinetic_energy": "S 98%", "motion": "stretches Bi–S"}, {"frequency_cm-1": 190, "symmetry": "A1 (∥ c)", "relative_intensity": 0, "raman_active": true, "kinetic_energy": "S 95%", "motion": "stretches Bi–S"}, {"frequency_cm-1": 191, "symmetry": "B1 (∥ a)", "relative_intensity": 0, "raman_active": true, "kinetic_energy": "S 98%", "motion": "turns InS₄ groups"}, {"frequency_cm-1": 196, "symmetry": "B1 (∥ a)", "relative_intensity": 0, "raman_active": true, "kinetic_energy": "S 99%", "motion": "stretches Bi–S"}, {"frequency_cm-1": 203, "symmetry": "A1 (∥ c)", "relative_intensity": 2, "raman_active": true, "kinetic_energy": "S 96%", "motion": "stretches Bi–S"}, {"frequency_cm-1": 208, "symmetry": "A2", "relative_intensity": null, "raman_active": true, "kinetic_energy": "S 98%", "motion": "stretches Bi–S"}, {"frequency_cm-1": 211, "symmetry": "A1 (∥ c)", "relative_intensity": 12, "raman_active": true, "kinetic_energy": "S 92%", "motion": "stretches Bi–S"}, {"frequency_cm-1": 214, "symmetry": "A2", "relative_intensity": null, "raman_active": true, "kinetic_energy": "S 97%", "motion": "stretches Bi–S"}, {"frequency_cm-1": 221, "symmetry": "B2 (∥ b)", "relative_intensity": 0, "raman_active": true, "kinetic_energy": "S 95%", "motion": "stretches Bi–S"}, {"frequency_cm-1": 229, "symmetry": "B1 (∥ a)", "relative_intensity": 7, "raman_active": true, "kinetic_energy": "S 98%", "motion": "stretches Bi–S"}, {"frequency_cm-1": 246, "symmetry": "B1 (∥ a)", "relative_intensity": 1, "raman_active": true, "kinetic_energy": "S 92%", "motion": "stretches Bi–S"}, {"frequency_cm-1": 249, "symmetry": "B2 (∥ b)", "relative_intensity": 3, "raman_active": true, "kinetic_energy": "S 94%", "motion": "stretches Bi–S"}, {"frequency_cm-1": 278, "symmetry": "A1 (∥ c)", "relative_intensity": 16, "raman_active": true, "kinetic_energy": "S 96%", "motion": "stretches Bi–S"}, {"frequency_cm-1": 280, "symmetry": "A2", "relative_intensity": null, "raman_active": true, "kinetic_energy": "S 96%", "motion": "stretches Bi–S"}, {"frequency_cm-1": 290, "symmetry": "A1 (∥ c)", "relative_intensity": 0, "raman_active": true, "kinetic_energy": "S 85%, In 15%", "motion": "stretches In–S antisymmetrically"}, {"frequency_cm-1": 291, "symmetry": "B2 (∥ b)", "relative_intensity": 0, "raman_active": true, "kinetic_energy": "S 96%", "motion": "stretches Bi–S"}, {"frequency_cm-1": 295, "symmetry": "A2", "relative_intensity": null, "raman_active": true, "kinetic_energy": "S 88%", "motion": "stretches In–S antisymmetrically"}, {"frequency_cm-1": 296, "symmetry": "B2 (∥ b)", "relative_intensity": 17, "raman_active": true, "kinetic_energy": "S 87%", "motion": "stretches In–S antisymmetrically"}, {"frequency_cm-1": 298, "symmetry": "B1 (∥ a)", "relative_intensity": 26, "raman_active": true, "kinetic_energy": "S 91%", "motion": "stretches In–S antisymmetrically"}, {"frequency_cm-1": 309, "symmetry": "A1 (∥ c)", "relative_intensity": 5, "raman_active": true, "kinetic_energy": "S 100%", "motion": "stretches In–S symmetrically"}, {"frequency_cm-1": 316, "symmetry": "B2 (∥ b)", "relative_intensity": 0, "raman_active": true, "kinetic_energy": "S 100%", "motion": "stretches In–S symmetrically"}, {"frequency_cm-1": 335, "symmetry": "B2 (∥ b)", "relative_intensity": 0, "raman_active": true, "kinetic_energy": "S 83%, In 17%", "motion": "stretches In–S antisymmetrically"}, {"frequency_cm-1": 337, "symmetry": "A1 (∥ c)", "relative_intensity": 17, "raman_active": true, "kinetic_energy": "S 81%, In 19%", "motion": "stretches In–S antisymmetrically"}]}, "structure": {"cell": {"a": 11.064, "b": 13.673, "c": 6.662}, "sites": [["Bi", "4a", 0, 0.0997, 0], ["Bi", "8b", 0.1879, 0.3968, 0.0693], ["In", "4a", 0, 0.3024, 0.6058], ["S", "4a", 0, 0.2775, 0.2459], ["S", "4a", 0, 0.4632, 0.7747], ["S", "8b", 0.1617, 0.03, 0.2828], ["S", "8b", 0.1707, 0.2299, 0.7981]], "relaxed_in": "r²SCAN+rVV10", "starting_structure": "a calculated one from the Alexandria database"}, "ground_state": {"method": "r²SCAN+rVV10", "program": "dft", "energy_above_hull_meV_per_atom": 61, "magnetic_order": "none"}, "notes_on_the_results": {"notes": ["The second strongest line, at 146 cm⁻¹, is 89% as strong as the strongest, so a small error could make them change places.", "The Born charges, as means over directions and each element's atoms, are 5.76 for Bi, 2.90 for In and −3.36 for S. A line's dipole needn't follow from the mean Born charges, since their principal values run from 4.58 to 6.78 for Bi, from 2.31 to 3.94 for In and from −4.90 to −1.95 for S."]}, "run_times": {"this_property": ["r²SCAN+rVV10 finite-difference Γ-point phonons with their ground state (20 atoms, 32 k-points): 3.7 min on 16 vCPUs (Intel Xeon).", "r²SCAN DFPT permittivity and Born charges with their ground state (20 atoms, 32 k-points, further k-points of its own for the field's response): 59 s on 16 vCPUs (AMD EPYC).", "Together these used 74 vCPU-minutes."]}}